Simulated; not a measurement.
{"formula": "Al6(BO3)5F3", "space_group": "P6_3/m", "property": "orbital make-up of the electronic states", "method": {"name": "r²SCAN, with Löwdin's projections of the states", "program": "our DFT code", "known_error": "In our tests on 61 crystals, our DFT code and VASP agreed within 0.05 eV on a centre and 1 point on a share nine times in ten, but another choice of orbitals often changes a share by 10 to 60% of itself, and typically moves a centre by 0.1 eV, or by 0.3 for an early metal's d and 0.7 for a metal's p."}, "notes": ["Our DFT code projects the states on free atoms' orbitals, made orthogonal by Löwdin's method, and our own script averages over energy, so counts and shares are approximate.", "A shell's centre is the mean energy of the middle 80% of its filled states, over all its element's atoms, and its marks are the means around their 10% and 90% points. Its count includes its share of the bonds, so a formally empty shell has one too.", "What a shell has below the lowest energy that is counted, as in the 2s bands of N, O and F, is left out, so its count can be short.", "Energies are from the valence-band top, and states are counted down to −12 eV. A shell may have gaps between its marks, so its centre is a mean and needn't be a level. Weight in a distant band can pull a mark far out, and the centre too.", "The shares of the highest filled and the lowest empty state are means over any states that are degenerate with them. Those within 0.3 eV can differ, since a flatter band nearby can outweigh that state.", "The remaining notes are on the crystal's structure and ground state.", "The gap in r²SCAN is typically 20 to 30% too narrow, by our tests."], "caution": "Some of these results are doubtful; see the notes after them.", "values": {"filled_shells": {"Al 3p": {"electrons_per_atom": 0.7, "centre_eV": -4.28, "lower_mark_eV": -6.7, "upper_mark_eV": -1.6}, "B 2p": {"electrons_per_atom": 1.0, "centre_eV": -4.36, "lower_mark_eV": -6.5, "upper_mark_eV": -2.0}, "O 2p": {"electrons_per_atom": 5.0, "centre_eV": -2.88, "lower_mark_eV": -6.5, "upper_mark_eV": -0.5}, "F 2p": {"electrons_per_atom": 5.7, "centre_eV": -3.53, "lower_mark_eV": -5.7, "upper_mark_eV": -1.7}}, "shares_within_0.3_eV_of_the_valence_band_top_percent": {"O 2p": 95, "F 2p": 3, "the rest": 1}, "shares_within_0.3_eV_of_the_conduction_band_bottom_percent": {"B 2p": 25, "O 2p": 9, "Al 3p": 5, "the rest": 61}, "shares_of_the_highest_filled_state_percent": {"O 2p": 96, "F 2p": 3, "the rest": 1}, "shares_of_the_lowest_empty_state_percent": {"B 2p": 17, "O 2p": 6, "Al 3p": 1, "the rest": 77}}, "structure": {"cell": {"a": 8.558, "c": 8.172}, "sites": [["Al", "12i", 0.0152, 0.3525, 0.0753], ["B", "4f", "1/3", "2/3", 0.5543], ["B", "6h", 0.2335, 0.231, 0.25], ["O", "6h", 0.3029, 0.1167, 0.25], ["O", "12i", 0.0884, 0.8035, 0.1017], ["O", "12i", 0.1501, 0.561, 0.5545], ["F", "6h", 0.1128, 0.5001, 0.25]], "relaxed_in": "r²SCAN", "starting_structure": "a measured one from the Crystallography Open Database"}, "ground_state": {"method": "r²SCAN", "program": "our DFT code", "energy_above_hull_meV_per_atom": 0, "magnetic_order": "none"}, "notes_on_the_results": {"notes": ["The rest of the states lies in shells that aren't named, such as most elements' outer s, or in no orbital, as between the atoms. At the conduction-band bottom it is so large that the named shells are a poor description."]}, "run_times": {"this_property": ["Our DFT code, r²SCAN single point with density of states (58 atoms, 48 k-points, 448-point k-mesh for the density of states): 54 s on 16 vCPUs (AMD EPYC)."]}}